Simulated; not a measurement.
{"formula": "BiMnSn2Te5", "space_group": "P2_1", "property": "electric field gradients and quadrupole couplings", "method": {"name": "r²SCAN+rVV10", "program": "dft", "known_error": "In our tests on 74 crystals, none a known magnet or with a U, 83 quadrupole couplings lay typically 10% from the measured ones, but small ones can be far off, and in four salts with nearly degenerate d orbitals Fe's Mössbauer splittings were mostly 1.6 to 3 times too large."}, "notes": ["The gradients are for atoms at rest. Vzz is the tensor's principal value of largest size. A coupling is the size of eQVzz/h, for the isotope's tabulated quadrupole moment Q (Stone, IAEA, INDC(NDS)-0833, 2021, and for Bi arXiv:2503.19488). A site's number counts its element's sites in the structure's order. The gradients are calculated with harder PAW data than usual, which can change the gradients at elements other than Bi by about a tenth.", "Spin–orbit coupling is left out, which can move the gradients at and beside Bi, Sn and Te. In our tests it moved some heavy elements' by next to nothing, and Bi's in Bi₂Se₃ by over half.", "The gradients are those of the magnetic state, whose order, uneven filling of the orbitals or slight distortion can give a site a gradient or an asymmetry that the structure's symmetry forbids. Where it makes a site's atoms differ, the largest is given. An NQR line leaves out the hyperfine field of that order, which would split it.", "The remaining notes are on the crystal's structure and ground state.", "Without spin–orbit coupling, the gap in r²SCAN+rVV10 of a compound of Pb, Bi or Po can be far wider than the real one, as it is in PbTe and Bi₂Te₃.", "r²SCAN+rVV10 can choose the wrong magnetic order, or give one to a crystal that really has none."], "caution": "Some of these results are doubtful; see the notes after them.", "values": {"sites": {"Bi": {"Vzz_1e21_V_per_m2": -20.1, "asymmetry": 0.25, "Vzz_axis": "at 15° to its shortest bond (to Te)", "isotope": "209Bi", "quadrupole_coupling_size_MHz": 205, "highest_NQR_line_MHz": 34.1}, "Mn": {"Vzz_1e21_V_per_m2": -1.7, "asymmetry": 0.51, "isotope": "55Mn", "quadrupole_coupling_size_MHz": 13.6, "highest_NQR_line_MHz": 3.89}, "Sn1": {"Vzz_1e21_V_per_m2": 15.2, "asymmetry": 0.79}, "Sn2": {"Vzz_1e21_V_per_m2": 7.82, "asymmetry": 0.78}, "Te1": {"Vzz_1e21_V_per_m2": 33.9, "asymmetry": 0.14}, "Te2": {"Vzz_1e21_V_per_m2": -8.8, "asymmetry": 0.93}, "Te3": {"Vzz_1e21_V_per_m2": -7.83, "asymmetry": 0.74}, "Te4": {"Vzz_1e21_V_per_m2": 15.1, "asymmetry": 0.57}, "Te5": {"Vzz_1e21_V_per_m2": -12.2, "asymmetry": 0.62}}}, "structure": {"cell": {"a": 4.328, "b": 13.731, "c": 9.829, "beta": 102.27}, "sites": [["Bi", "2a", 0.2009, 0, 0.4326], ["Mn", "2a", 0.4754, 0.4456, 0.9348], ["Sn", "2a", 0.0246, 0.32, 0.2609], ["Sn", "2a", 0.1054, 0.6807, 0.2232], ["Te", "2a", 0.062, 0.0544, 0.1393], ["Te", "2a", 0.2704, 0.6561, 0.5305], ["Te", "2a", 0.3425, 0.3459, 0.6913], ["Te", "2a", 0.3708, 0.0159, 0.7975], ["Te", "2a", 0.4453, 0.2728, 0.0574]], "relaxed_in": "r²SCAN+rVV10", "starting_structure": "a calculated one from the Alexandria database"}, "ground_state": {"method": "r²SCAN+rVV10", "program": "dft", "energy_above_hull_meV_per_atom": 88, "magnetic_order": "antiferromagnetic"}, "notes_on_the_results": {"notes": ["By Löwdin's projections, Bi's p orbital along the axis of Vzz holds 0.90 electrons, and the two across it 0.87 each on average. These counts move charge from anions to cations, so they compare only between sites with like neighbours, and to about 0.03 electron. In our tests an imbalance of under 0.2 electron followed the gradient poorly.", "Where the asymmetry is near 1, Vzz's sign and axis say little.", "The remaining notes are on the crystal's structure and ground state.", "The crystal's relaxation began in space group Cmc2_1 with 18 atoms in the primitive cell, and didn't keep that symmetry."]}, "run_times": {"this_property": ["r²SCAN+rVV10 single point with electric field gradients (36 atoms, 96 k-points, spin-polarised, 800 eV cutoff): 44 min on 32 vCPUs (AMD EPYC).", "r²SCAN+rVV10 single point (36 atoms, 96 k-points, spin-polarised): 23 min on 16 vCPUs (AMD EPYC).", "Together these used 30 vCPU-hours."]}}